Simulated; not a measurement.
{"formula": "ThI2Br2", "space_group": "C2/m", "property": "refractive index and optical absorption", "method": {"name": "r²SCAN+rVV10 by independent particles, moved to HSE06's gap, without excitons, local fields, phonons or spin–orbit coupling", "program": "dft", "known_error": "In our tests on 54 crystals with direct gaps over 1.2 eV, it missed the refractive index measured below the gap by 3% on average, while Abbe numbers were about a quarter too high, and absorption near the edge was often only half the measured."}, "notes": ["Local fields would lower the index and the absorption most for light polarised perpendicular to its layers. In our tests on four layered semiconductors, that index less the one within the layers was 0.2 to 0.6 too high, so a large birefringence may be half the real one, and a small one many times too small or of the wrong sign. If p, d or f levels of I form a band edge, spin–orbit coupling mixes them, which can brighten a weak or forbidden transition, though not one that parity forbids, and can shrink the spread between polarisations.", "The onsets share the error of HSE06's gap. In our tests on 150 semiconductors to which it gave 1 to 4 eV, HSE06 missed the measured gap by 0.3 eV on average, and was up to about 1 eV too narrow in ionic ones.", "The remaining notes are on the crystal's structure and ground state.", "The gap of a halide in r²SCAN+rVV10 is typically 25 to 35% too narrow, by our tests."], "caution": "Some of these results are doubtful; see the notes after them.", "structure": {"cell": {"a": 11.614, "b": 9.693, "c": 7.144, "beta": 100.43}, "sites": [["Th", "4i", 0.1916, 0, 0.4399], ["I", "8j", 0.1259, 0.306, 0.2973], ["Br", "4i", 0.0617, 0, 0.7574], ["Br", "4i", 0.3253, 0, 0.1666]], "relaxed_in": "r²SCAN+rVV10", "starting_structure": "a calculated one, made by putting other elements into a structure from the Materials Project or the Crystallography Open Database and relaxing it with the learned potential PET-OMat"}, "values": {"refractive_index_at_long_wavelengths": 2.08, "electronic_permittivity": 4.32, "refractive_index_at_589_nm": 2.16, "refractive_index_at_589_nm_by_polarisation": {"at 6° from c": 2.08, "nearly perpendicular to the bc plane": 2.14, "along b": 2.27}, "birefringence_at_long_wavelengths": 0.151, "birefringence_at_589_nm": 0.189, "abbe_number": 17, "onset_of_direct_absorption_at_1_per_μm_eV": 3.96, "onset_above_band_gap_eV": 0.3, "onset_of_direct_absorption_at_10_per_μm_eV": 4.13, "direct_absorption_at_589_nm_per_μm": 0, "efficiency_of_an_ideal_solar_cell_0.5_μm_thick_by_direct_absorption_percent": 0.1}, "ground_state": {"method": "r²SCAN+rVV10", "program": "dft", "energy_above_hull_meV_per_atom": 42, "magnetic_order": "none"}, "notes_on_the_results": {"notes": ["Every transition is moved up by 0.75 eV, which makes the least direct gap 3.85 eV, as in HSE06. The band gap in HSE06 is 3.66 eV, and without phonons nothing is absorbed between the two.", "The transition across r²SCAN+rVV10's least direct gap, at Γ, is forbidden or nearly so: its Kane energy 2|p|²/m is under 0.01 eV. The first transition at that point whose mean Kane energy is 1 eV or more lies 1.27 eV higher.", "Some polarisation reaches 1 per μm at 3.93 eV, and at 4.06 eV all of them do, a spread of 0.14 eV. The first polarisation lies along b and the last at 11° from c, 90° apart.", "Up to 11 eV, the mean ε₂, smoothed by 0.1 eV, has peaks of 4.9 at 6.2 eV, 6.1 at 7.2 eV and 4.6 at 9.0 eV.", "Spin–orbit coupling, which is left out, narrows the least direct gap by 0.17 eV, and may move the onsets by as much."]}, "run_times": {"this_property": ["HSE06 single point with band energies, 2 runs (10 atoms, 36 k-points): 15 s (bands at 3 k-points) and 22 s (bands at 1 k-point) on 16 vCPUs.", "r²SCAN+rVV10 single point with independent-particle optics (10 atoms, 48 k-points, 12-point k-mesh for the optics, 151 bands, k·p interpolation between the k-points): 2.6 min on 4 vCPUs (Intel Xeon).", "r²SCAN+rVV10 single point with independent-particle optics (10 atoms, 48 k-points, 1 k-point for the optics, 51 empty bands): 50 s on 4 vCPUs (Intel Xeon).", "Together these used 24 vCPU-minutes."]}}